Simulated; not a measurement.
{"formula": "MnFeN2", "space_group": "R3m", "property": "band gap", "method": {"name": "HSE06, without phonons or spin–orbit coupling", "program": "dft", "known_error": "In our tests HSE06 left no gap in two magnets that are measured to have one of about 1 eV or more."}, "notes": ["The calculation keeps the crystal's symmetry, so it could miss a gap that needs orbitals or charges to order, or atoms to pair.", "The remaining notes are on the crystal's structure and ground state.", "r²SCAN can give a metal moments that are too large, or that the real one lacks, and can choose the wrong order."], "caution": "The crystal's structure or ground state is in some doubt; see the notes after the results.", "structure": {"cell": {"a": 3.126, "c": 15.316}, "sites": [["Mn", "3a", 0, 0, 0], ["Fe", "3a", 0, 0, 0.4985], ["N", "3a", 0, 0, 0.1238], ["N", "3a", 0, 0, 0.6243]], "relaxed_in": "r²SCAN", "starting_structure": "a guess, made by putting other elements into another crystal's structure, and relaxing or resizing it with learned potentials"}, "values": {"band_gap_eV": 0.0}, "ground_state": {"method": "r²SCAN", "program": "dft", "energy_above_hull_meV_per_atom": 73, "band_gap_eV": 0.0, "magnetic_order": "antiferromagnetic"}, "notes_on_the_results": {"notes": ["The remaining notes are on the crystal's structure and ground state.", "In its magnetic order, a distortion strains the crystal by up to 1.9% and shifts atoms by up to 0.03 Å, which is averaged out in the structure that is given."]}, "run_times": {"this_property": ["HSE06 single point with band energies, 2 runs (8 atoms, 180 k-points, bands at 7 k-points, spin-polarised): 39 to 43 s each on 16 vCPUs (AMD EPYC).", "PBEsol+U single point, 2 runs (8 atoms, 45 k-points, spin-polarised): 6 to 7 s each on 4 vCPUs (AMD EPYC).", "PBEsol+U search for the lowest filling of the orbitals (8 atoms, 45 k-points, spin-polarised, light settings): 14 s on 4 vCPUs (AMD EPYC).", "Together these used 24 vCPU-minutes."]}}